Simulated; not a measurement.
{"material": "amorphous Si₀.₆Ta₀.₄O₁.₆N₀.₄ on monolayer MoTe₂", "family": "amorphous insulators on monolayer channels", "design": {"channel": "MoTe2", "host": "Si", "guest": "Ta", "share": 0.4, "nitrogen": 0.2}, "what": "one cell of amorphous Si₀.₆Ta₀.₄O₁.₆N₀.₄", "formula": "Ta14N14O56Si21", "method": "Quenched from the melt with the learned potential PET-MAD, which also gave the vibrations, and relaxed with its cell in r²SCAN (our DFT code). The gap with vibrations is from one snapshot, so its difference from the gap at rest is noisy. A gap is at Γ. It passes over one filled level for every 20 anions, and up to as many empty ones that are spread over fewer than ten atoms. The optical permittivity is from r²SCAN in VASP.", "check_against_measurements": {"summary": "This method failed its check, against 20 barriers for holes by photoemission on MoS₂ and WS₂ of one or more layers. A change of insulator was 1.31 eV off (root mean square), where 0.5 was allowed and predicting no change gives 1.28. The values were 1.0 eV off, and the worst, one each of TiO₂ and ZnO, 2.5 eV. Three changes of channel on silica were 0.95 eV off, against 0.57. Six conduction edges by internal photoemission were from 0.4 eV too low to 1.4 eV too high. These figures are from before hydrogen was tethered to the anions in the melt. The channel's gap, which the barrier for electrons subtracts, is unchecked, as are the density, the permittivity and the bonds.", "properties": {}}, "caveats": ["By our own rule, a cell is partly crystallised if its cations' strongest Bragg peak is over half a perfect crystal's. Glassy ones have 0.15 to 0.4 of it, and some lie between.", "The hybrid's gaps of these glasses can miss those of real films by about 2 eV either way. Silica's is 9.9 eV against a measured 8.9 (Afanas'ev and Stesmans, 2000)."], "quench_ps": 13.8, "partly_crystallised": false, "density_g_cm3": 4.487, "optical_permittivity_zz": 3.238, "gap_ev": {"r2scan": 3.142, "hse06": 4.062, "dielectric_dependent_pbe0": 5.324, "dielectric_dependent_pbe0_with_vibrations": 5.314}, "cations": {"Si": {"anions_around": 4.048, "median_bond_angstrom": 1.638}, "Ta": {"anions_around": 5.143, "median_bond_angstrom": 1.943}}, "largest_force_left_ev_angstrom": 0.035, "structure_from_learned_potential": {"lattice_angstrom": [[11.636, 0.0, 0.0], [0.0, 11.636, 0.0], [0.0, 0.0, 11.636]], "sites_fractional": [["O", 0.0886, 0.9863, 0.46], ["Si", 0.5117, 0.7686, 0.7225], ["Si", 0.0101, 0.051, 1.0], ["O", 0.7342, 0.7171, 0.8553], ["Si", 0.3163, 0.9243, 0.714], ["O", 0.5434, 0.3952, 0.7954], ["N", 0.4013, 0.4393, 0.9721], ["Si", 0.52, 0.2372, 0.4055], ["O", 0.9319, 0.978, 0.0898], ["O", 0.2223, 0.1442, 0.5783], ["Si", 0.3654, 0.1508, 0.5952], ["O", 0.9047, 0.3275, 0.1212], ["O", 0.4132, 0.7553, 0.2696], ["Si", 0.243, 0.9233, 0.987], ["O", 0.9316, 0.6762, 0.394], ["O", 0.024, 0.5375, 0.1797], ["O", 0.3921, 0.1937, 0.9202], ["O", 0.885, 0.4466, 0.3156], ["O", 0.1911, 0.9354, 0.6543], ["Si", 0.1297, 0.038, 0.5829], ["N", 0.4198, 0.1367, 0.455], ["O", 0.1865, 0.4036, 0.0436], ["Si", 0.5606, 0.3328, 0.6413], ["O", 0.6062, 0.5366, 0.9465], ["O", 0.8562, 0.5598, 0.9964], ["N", 0.3828, 0.8027, 0.6679], ["O", 0.2543, 0.3846, 0.7983], ["Ta", 0.4423, 0.1353, 0.072], ["O", 0.101, 0.4188, 0.6437], ["O", 0.837, 0.3673, 0.5486], ["O", 0.732, 0.007, 0.2122], ["Ta", 0.0085, 0.8442, 0.4172], ["Ta", 0.3969, 0.3275, 0.8369], ["Ta", 0.6129, 0.5522, 0.779], ["N", 0.7325, 0.9142, 0.9757], ["O", 0.394, 0.1386, 0.2261], ["O", 0.5802, 0.4783, 0.6223], ["O", 0.8177, 0.1401, 0.563], ["Ta", 0.5475, 0.4415, 0.0693], ["O", 0.9581, 0.5786, 0.583], ["Si", 0.2794, 0.5077, 0.0102], ["O", 0.4755, 0.5095, 0.1974], ["O", 0.1189, 0.9771, 0.961], ["N", 0.7372, 0.5802, 0.4449], ["N", 0.9211, 0.8523, 0.5506], ["O", 0.7159, 0.9753, 0.448], ["Ta", 0.8736, 0.499, 0.4641], ["Si", 0.1208, 0.3602, 0.7685], ["O", 0.5847, 0.3028, 0.5052], ["O", 0.6797, 0.275, 0.6912], ["Ta", 0.0461, 0.5676, 0.7136], ["Si", 0.9867, 0.1545, 0.7691], ["N", 0.2847, 0.8658, 0.8551], ["O", 0.4594, 0.6538, 0.8075], ["Ta", 0.2617, 0.8156, 0.2528], ["Ta", 0.1569, 0.4548, 0.1972], ["O", 0.0448, 0.4545, 0.839], ["Si", 0.6486, 0.0306, 0.3418], ["O", 0.4617, 0.5471, 0.4221], ["O", 0.1043, 0.2253, 0.7941], ["Ta", 0.5894, 0.6224, 0.4942], ["Ta", 0.816, 0.9736, 0.588], ["O", 0.0512, 0.1646, 0.0687], ["N", 0.4279, 0.2656, 0.6676], ["O", 0.1454, 0.7613, 0.3519], ["Ta", 0.7887, 0.7245, 0.3331], ["Si", 0.3958, 0.0456, 0.3359], ["O", 0.0127, 0.0691, 0.659], ["N", 0.2854, 0.9565, 0.3142], ["Si", 0.8028, 0.2577, 0.6317], ["O", 0.5668, 0.8566, 0.8124], ["O", 0.2293, 0.8305, 0.0912], ["Si", 0.8806, 0.0005, 0.2164], ["Si", 0.5351, 0.8211, 0.2852], ["O", 0.8952, 0.2523, 0.7363], ["Si", 0.4148, 0.4655, 0.3181], ["Si", 0.992, 0.2323, 0.1754], ["Si", 0.7068, 0.8633, 0.8468], ["O", 0.3323, 0.0184, 0.0321], ["O", 0.1783, 0.6608, 0.699], ["N", 0.6182, 0.7504, 0.383], ["O", 0.2496, 0.6045, 0.913], ["Si", 0.8325, 0.6173, 0.8724], ["O", 0.2618, 0.5761, 0.131], ["N", 0.5203, 0.9629, 0.322], ["Ta", 0.298, 0.7081, 0.7994], ["N", 0.7612, 0.9295, 0.7275], ["N", 0.6042, 0.6875, 0.6481], ["O", 0.6215, 0.1663, 0.3369], ["O", 0.9269, 0.1292, 0.2523], ["Si", 0.6601, 0.9346, 0.0898], ["O", 0.9462, 0.085, 0.8815], ["O", 0.5328, 0.2782, 0.0769], ["O", 0.0908, 0.3062, 0.241], ["O", 0.6099, 0.8252, 0.1644], ["O", 0.5618, 0.0347, 0.0758], ["O", 0.7014, 0.44, 0.1376], ["O", 0.387, 0.0403, 0.6846], ["Ta", 0.8572, 0.4838, 0.1443], ["O", 0.2751, 0.4597, 0.3172], ["O", 0.9513, 0.6578, 0.8128], ["O", 0.7933, 0.6408, 0.2049], ["O", 0.4625, 0.3355, 0.327], ["O", 0.7716, 0.5215, 0.7837], ["N", 0.894, 0.8803, 0.3005]]}, "structure_after_r2scan": {"lattice_angstrom": [[11.963, -0.344, 0.077], [-0.344, 11.505, 0.123], [0.077, 0.123, 11.346]], "sites_fractional": [["O", 0.0905, 0.9872, 0.4515], ["Si", 0.5086, 0.7762, 0.723], ["Si", 0.0148, 0.0502, 0.9994], ["O", 0.7453, 0.725, 0.8444], ["Si", 0.3078, 0.9268, 0.7173], ["O", 0.5457, 0.3978, 0.8029], ["N", 0.4012, 0.4444, 0.9773], ["Si", 0.5294, 0.2334, 0.4075], ["O", 0.935, 0.9716, 0.0899], ["O", 0.227, 0.1476, 0.5734], ["Si", 0.3656, 0.1548, 0.5975], ["O", 0.8966, 0.3316, 0.1164], ["O", 0.4044, 0.7461, 0.278], ["Si", 0.2403, 0.9196, 0.9944], ["O", 0.9258, 0.6753, 0.3851], ["O", 0.0252, 0.5315, 0.181], ["O", 0.3782, 0.1937, 0.9252], ["O", 0.8662, 0.4488, 0.3144], ["O", 0.1876, 0.936, 0.6522], ["Si", 0.1318, 0.0391, 0.5763], ["N", 0.4275, 0.13, 0.4603], ["O", 0.1891, 0.3998, 0.0549], ["Si", 0.5674, 0.3322, 0.6468], ["O", 0.6046, 0.5527, 0.9485], ["O", 0.8596, 0.5677, 0.9893], ["N", 0.3843, 0.8147, 0.6731], ["O", 0.2583, 0.3841, 0.7973], ["Ta", 0.4476, 0.1303, 0.0686], ["O", 0.1068, 0.4172, 0.6401], ["O", 0.8365, 0.3806, 0.5632], ["O", 0.7266, 0.9974, 0.2098], ["Ta", 0.0048, 0.8412, 0.416], ["Ta", 0.3948, 0.3319, 0.8419], ["Ta", 0.6133, 0.5608, 0.7788], ["N", 0.7376, 0.9175, 0.9759], ["O", 0.4051, 0.131, 0.2269], ["O", 0.5895, 0.4792, 0.6224], ["O", 0.816, 0.1508, 0.5565], ["Ta", 0.5498, 0.4464, 0.0722], ["O", 0.9844, 0.5771, 0.5637], ["Si", 0.2848, 0.5073, 0.0214], ["O", 0.4771, 0.5112, 0.2011], ["O", 0.132, 0.9937, 0.9778], ["N", 0.7377, 0.591, 0.4564], ["N", 0.9189, 0.8505, 0.5503], ["O", 0.7191, 0.9733, 0.4472], ["Ta", 0.8705, 0.5105, 0.4625], ["Si", 0.1267, 0.3607, 0.7692], ["O", 0.595, 0.3007, 0.508], ["O", 0.6799, 0.2736, 0.7008], ["Ta", 0.0542, 0.5648, 0.7065], ["Si", 0.9858, 0.1495, 0.7633], ["N", 0.2726, 0.8629, 0.8588], ["O", 0.4552, 0.6574, 0.8093], ["Ta", 0.2585, 0.8039, 0.2621], ["Ta", 0.1534, 0.4521, 0.2074], ["O", 0.0547, 0.4533, 0.8408], ["Si", 0.6485, 0.0264, 0.3425], ["O", 0.4581, 0.5371, 0.4305], ["O", 0.1012, 0.2235, 0.7914], ["Ta", 0.5871, 0.6196, 0.4937], ["Ta", 0.8268, 0.9818, 0.5807], ["O", 0.0365, 0.1754, 0.0592], ["N", 0.431, 0.2718, 0.6684], ["O", 0.1397, 0.755, 0.3646], ["Ta", 0.784, 0.7275, 0.3292], ["Si", 0.4021, 0.0364, 0.3413], ["O", 0.0116, 0.0723, 0.6446], ["N", 0.2904, 0.9461, 0.3223], ["Si", 0.8009, 0.2605, 0.6387], ["O", 0.5758, 0.8584, 0.8131], ["O", 0.2163, 0.8231, 0.0998], ["Si", 0.8723, 0.9961, 0.2122], ["Si", 0.5267, 0.8141, 0.2807], ["O", 0.8922, 0.2419, 0.7428], ["Si", 0.4145, 0.4554, 0.3227], ["Si", 0.9781, 0.2358, 0.17], ["Si", 0.7127, 0.8688, 0.844], ["O", 0.3463, 0.0003, 0.0367], ["O", 0.1872, 0.66, 0.6958], ["N", 0.616, 0.7426, 0.369], ["O", 0.2488, 0.6006, 0.9205], ["Si", 0.8356, 0.6238, 0.861], ["O", 0.2642, 0.5778, 0.1424], ["N", 0.521, 0.9553, 0.3271], ["Ta", 0.2995, 0.7064, 0.8033], ["N", 0.7681, 0.9423, 0.723], ["N", 0.5942, 0.6951, 0.6449], ["O", 0.6253, 0.1634, 0.3362], ["O", 0.9105, 0.1292, 0.2473], ["Si", 0.6532, 0.9369, 0.0821], ["O", 0.9562, 0.0629, 0.8731], ["O", 0.5319, 0.2822, 0.0669], ["O", 0.0747, 0.3036, 0.2458], ["O", 0.5836, 0.827, 0.1481], ["O", 0.5716, 0.0447, 0.0631], ["O", 0.7011, 0.4416, 0.1317], ["O", 0.3771, 0.0492, 0.6972], ["Ta", 0.8562, 0.4879, 0.1414], ["O", 0.2788, 0.4388, 0.3209], ["O", 0.954, 0.6548, 0.7948], ["O", 0.7923, 0.6457, 0.1978], ["O", 0.471, 0.3309, 0.3287], ["O", 0.7652, 0.5272, 0.7784], ["N", 0.8876, 0.8802, 0.3026]]}, "run_times": ["r²SCAN and HSE06 on the channel in our DFT code, 2 runs (3 to 12 atoms): 17 to 235 s each on 16 vCPUs (AMD EPYC, Intel Xeon).", "melt, quench and vibrations of the glass with PET-MAD, 6 runs (105 atoms): 845 to 952 s each on 4 vCPUs (Intel Xeon).", "r²SCAN relaxation of the glass in our DFT code, 6 runs (105 atoms): 141 to 367 s each on 16 vCPUs (AMD EPYC, Intel Xeon).", "levels of the glass in our DFT code, once with HSE06 and twice with dielectric-dependent PBE0, 6 runs (105 atoms): 187 to 433 s each on 16 vCPUs (AMD EPYC, Intel Xeon).", "melt and quench of the film with PET-MAD, 16 runs (162 atoms): 2,442 to 3,248 s each on 4 vCPUs (AMD EPYC).", "relaxation of the sheet on the film with PET-MAD and D3, 16 runs (198 atoms): 333 to 951 s each on 4 vCPUs (AMD EPYC, Intel Xeon).", "r²SCAN+rVV10 relaxation of the stack in our DFT code, 16 runs (198 atoms): 106 to 210 s each on 16 vCPUs (AMD EPYC, Intel Xeon)."]}